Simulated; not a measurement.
{"formula": "SrAu2P4", "space_group": "Fddd", "property": "effective masses", "method": {"name": "r²SCAN without spin–orbit coupling or phonons, as the bare bands' conductivity masses, averaged over each edge's carriers at 300 K", "program": "The DFT code and BoltzTraP2 26.3.1"}, "notes": ["A carrier's mass is the harmonic mean over directions.", "The distance to the next band is the least at one k-point, among the states within 0.1 eV of the edge.", "Spin–orbit coupling on its heavy atoms can change the masses markedly.", "Values are capped at 50 mₑ. A heavier mass is only rough, and the interpolation's noise can make it far too light.", "Coordinates of k are in the reciprocal axes of the conventional cell."], "caution": "Some of these results are doubtful; see the notes after them.", "values": {"electron_mass_mₑ": 0.38, "electron_masses_by_direction_mₑ": {"along a": 0.24, "along b": 0.41, "along c": 0.76}, "electron_density_of_states_mass_mₑ": 0.63, "effective_density_of_conduction_states_at_300_K_per_cm3": 1.3e+19, "conduction_bottom_at": "near k = (0.71, 0, 0)", "distance_to_the_next_conduction_band_eV": 0.68, "hole_mass_mₑ": 0.29, "hole_masses_by_direction_mₑ": {"along a": 0.16, "along b": 0.26, "along c": "over 50"}, "hole_density_of_states_mass_mₑ": 1.7, "effective_density_of_valence_states_at_300_K_per_cm3": 5.4e+19, "valence_top_at": "zone-boundary point k = (0.5, 0.5, 0.5)", "distance_to_the_next_valence_band_eV": 1.25}, "structure": {"origin_choice": 2, "cell": {"a": 6.182, "b": 9.184, "c": 21.999}, "sites": [["Sr", "8a", 0.125, 0.125, 0.125], ["Au", "16g", 0.125, 0.125, 0.2949], ["P", "32h", 0.0551, 0.014, 0.5476]], "relaxed_in": "r²SCAN", "starting_structure": "a calculated one, made by putting other elements into a structure from the Materials Project or the Crystallography Open Database and relaxing it with the learned potential PET-OMat"}, "ground_state": {"method": "r²SCAN", "program": "dft", "energy_above_hull_meV_per_atom": 22, "magnetic_order": "none"}, "notes_on_the_results": {"notes": ["Holes, whose edge lies at the zone-boundary point k = (0.5, 0.5, 0.5): 0.16 mₑ along a, 0.26 along b and 360 along c, with a harmonic mean of 0.29. Their density-of-states mass, with all bands and valleys, is 1.67 mₑ. At the edge's own wavevector, the next band lies 1.36 eV lower. Among the states within 0.1 eV of the edge, that vertical distance falls to about 1.25 eV.", "The gap of these bands, 0.16 eV, is well under HSE06's with spin–orbit coupling, 0.45, so a light band's mass is probably too light.", "The remaining notes are on the crystal's structure and ground state.", "In r²SCAN, a gap as narrow as this crystal's is often half the real one, or less."], "on_the_method": {"known_error": "These bands' gap is far from HSE06's, which our tests don't cover, and a light band's mass can then be off by a factor of two or more."}}, "run_times": {"this_property": ["r²SCAN single point with band energies, 6 runs (14 atoms, 96 k-points): from 10 s (bands at 40 k-points) to 27 s (bands at 320 k-points) on 16 vCPUs (AMD EPYC), summing to 2.3 min.", "BoltzTraP2, band interpolation and Boltzmann transport (14 atoms, 3 bands, 728 irreducible k-points): 15 s on 4 vCPUs (Intel Xeon).", "Together these used 38 vCPU-minutes."]}}